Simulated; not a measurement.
{"formula": "Sr4MoO6", "space_group": "C2/c", "property": "band gap", "method": {"name": "HSE06, without phonons or spin–orbit coupling", "program": "dft", "known_error": "In our one test on a magnet of a 4d or 5d metal HSE06's gap was about 2 eV wider than the measured one, and in 44 magnetic insulators of 3d metals it missed by 0.7 eV on average."}, "notes": ["Those differ slightly, which adds to the error of any difference between the runs, and can by itself fail a check.", "Whether the gap is direct is judged in the zone of the magnetic cell, which is twice as large as the crystal's primitive cell and folds its bands.", "An atomic sphere holds only a third to three quarters of a 4d or 5d ion's spin.", "The remaining notes are on the crystal's structure and ground state.", "The gap in r²SCAN+U may be too narrow, but a U on Mo or W can also open a gap in a crystal that is really a metal.", "r²SCAN+U can choose the wrong magnetic order, or give one to a crystal that really has none.", "With a U, an order of the d orbitals can distort a crystal far more than it really does."], "caution": "Some of these results are doubtful; see the notes after them.", "structure": {"cell": {"a": 9.763, "b": 9.765, "c": 7.01, "beta": 90.74}, "sites": [["Sr", "4e", 0, 0.1109, 0.25], ["Sr", "4e", 0, 0.745, 0.25], ["Sr", "8f", 0.1823, 0.4289, 0.3886], ["Mo", "4c", 0.25, 0.25, 0], ["O", "8f", 0.0735, 0.3547, 0.0588], ["O", "8f", 0.135, 0.0826, 0.9301], ["O", "8f", 0.2415, 0.3184, 0.7127]], "relaxed_in": "r²SCAN+U (U = 2.7 eV on Mo)", "starting_structure": "a calculated one from the Alexandria database"}, "values": {"band_gap_eV": 1.81, "gap_type": "indirect, but nearly direct", "least_direct_gap_eV": 1.83, "sizes_of_the_largest_moments_within_atomic_spheres_μB": {"Mo": 1.05}}, "ground_state": {"method": "r²SCAN+U", "program": "dft", "energy_above_hull_meV_per_atom": 27, "band_gap_eV": 1.51, "magnetic_order": "antiferromagnetic"}, "notes_on_the_results": {"notes": ["HSE06 can hold up moments and open a false gap in a compound of a 4d or 5d metal that is really a metal, as many ruthenates and molybdates are.", "The remaining notes are on the crystal's structure and ground state.", "The crystal's relaxation began in space group R-3c with 22 atoms in the primitive cell, and didn't keep that symmetry."]}, "run_times": {"this_property": ["HSE06 single point with band energies (44 atoms, 12 k-points, bands at 8 k-points, spin-polarised): 91 s on 32 vCPUs (AMD EPYC).", "PBEsol+U single point, 2 runs (44 atoms, 4 k-points, spin-polarised): 26 s each on 4 vCPUs (AMD EPYC).", "PBEsol+U search for the lowest filling of the orbitals (44 atoms, 4 k-points, spin-polarised, light settings): 5.9 min on 4 vCPUs (AMD EPYC).", "HSE06 single point with band energies (44 atoms, 12 k-points, bands at 8 k-points, spin-polarised): 11 min on 32 vCPUs (AMD EPYC).", "Together these used 7.2 vCPU-hours."]}}